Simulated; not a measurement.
{"series": "SiI3OH*, on the clean faces of conductors", "what_changes": "the face", "about": "These values are gathered from the members' own records, and the series may have further members that aren't given here. A pair of members is compared in the methods that have both. The methods disagree on it if two put it in opposite orders, each by more than any stated margin, and it's otherwise too close to tell if one is within that margin. Signs are counted likewise. A percentage is null where the mean size is within the margin. Agreement between methods doesn't show that they're right.", "quantities": [{"quantity": "the energy of SiI3OH(g) → SiI3OH*, in eV", "methods_and_checks": ["Plane-wave PAW DFT. rev-vdW-DF2 made the structures and vibrations, from starts that learned potentials proposed, and r²SCAN+rVV10, optB88-vdW and RPBE are single points on those structures. optB88-vdW is close kin to rev-vdW-DF2, so their agreement shows little, and RPBE has no dispersion, so it binds large fragments too weakly. A star marks what is adsorbed. Each fragment is alone in its cell on a clean face, where a film that grows is crowded and rough. Energies are electronic, with no zero-point energy unless they say so. Against 9 binding energies of H, O and small molecules on Ru, Rh and Ir, derived from measurements, the mean absolute error was 0.33 eV (29% of the mean size) in rev-vdW-DF2, 0.49 (43%) in r²SCAN+rVV10, 0.33 (29%) in optB88-vdW and 0.29 (25%) in RPBE. In rev-vdW-DF2, all of them were too strong. RPBE's error is mostly that of NH₃ and two alkanes, which it binds too weakly or not at all. In rev-vdW-DF2, 7 differences between them of over 0.2 eV (0.61 on average) were 25% off, and 100% had the right sign. So rev-vdW-DF2 missed our pass mark (0.2 eV and 25%, with differences under 50% off and 85% right in sign). Trends between faces are barely tested. No measured case had a halogen, a precursor or a large ligand, or was on Mo or a compound."], "members": [{"member": "Mo₃Si(110)", "rev-vdW-DF2": -2.35, "r²SCAN+rVV10": -2.28, "optB88-vdW": -2.34, "RPBE": -0.75}, {"member": "Mo₅Si₃(110)", "rev-vdW-DF2": -1.02, "r²SCAN+rVV10": -1.05, "optB88-vdW": -1.08, "RPBE": 0.15}, {"member": "hexagonal MoSi₂(10-11)", "rev-vdW-DF2": -0.82, "r²SCAN+rVV10": -0.83, "optB88-vdW": -0.93, "RPBE": 0.18}, {"member": "tetragonal MoSi₂(110)", "rev-vdW-DF2": -3.02, "r²SCAN+rVV10": -2.9, "optB88-vdW": -3.03, "RPBE": -1.32}, {"member": "tetragonal MoSi₂(112)", "rev-vdW-DF2": -0.84, "r²SCAN+rVV10": -0.89, "optB88-vdW": -0.93, "RPBE": 0.12}, {"member": "tetragonal WSi₂(112)", "rev-vdW-DF2": -0.82, "r²SCAN+rVV10": -0.89, "optB88-vdW": -0.91, "RPBE": 0.14}], "agreement": {"margin": 0.05, "all methods but RPBE": {"on_each_member's_sign": {"agree": 6, "disagree": 0}, "on_each_pair's_order": {"agree": 12, "disagree": 0, "too_close_to_tell": 3}}, "all methods": {"on_each_member's_sign": {"agree": 2, "disagree": 4}, "on_each_pair's_order": {"agree": 9, "disagree": 0, "too_close_to_tell": 6}}, "r²SCAN+rVV10 against rev-vdW-DF2": {"on_each_member's_sign": {"agree": 6, "disagree": 0}, "on_each_pair's_order": {"agree": 12, "disagree": 0, "too_close_to_tell": 3}, "mean_difference": 0.005, "mean_absolute_difference_as_percent_of_the_mean_size": 3.9, "mean_absolute_difference_in_changes_between_members_as_percent_of_their_mean_size": 8.4}, "optB88-vdW against rev-vdW-DF2": {"on_each_member's_sign": {"agree": 6, "disagree": 0}, "on_each_pair's_order": {"agree": 12, "disagree": 0, "too_close_to_tell": 3}, "mean_difference": -0.0583, "mean_absolute_difference_as_percent_of_the_mean_size": 4.2, "mean_absolute_difference_in_changes_between_members_as_percent_of_their_mean_size": 5.5}, "RPBE against rev-vdW-DF2": {"on_each_member's_sign": {"agree": 2, "disagree": 4}, "on_each_pair's_order": {"agree": 9, "disagree": 0, "too_close_to_tell": 6}, "mean_difference": 1.23, "mean_absolute_difference_as_percent_of_the_mean_size": 83.3, "mean_absolute_difference_in_changes_between_members_as_percent_of_their_mean_size": 36.7}}}]}